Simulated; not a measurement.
{"formula": "YbMgCdP2", "space_group": "P3m1", "property": "relaxed structure and formation energy", "method": {"name": "r²SCAN", "program": "our DFT code", "known_error": "On compounds other than oxides and halides in our tests, it missed measured formation enthalpies by 0.06 eV per atom and volumes by 1.6% on average. Its competing phases and elements may have used any of our builds. Put on one zero, their energies agreed within 0.13 meV per atom in nine of ten, but about one magnetic run in fifty ended in another state."}, "notes": ["A learned potential took the relaxation's first steps, and DFT finished it. No distortion of lower symmetry was looked for, except any that an order of spins or orbitals brings, so the crystal may be unstable against one.", "The hull is built from a list of measured and predicted phases of these elements, in the same method. Most of those were relaxed by a learned potential and then loosely by DFT, which in a few left the potential's cell as it was.", "A label such as P1 counts that element's sites, in the structure's order.", "Our list of phases has no other structure of this formula, so none was compared.", "r²SCAN binds trivalent Yb too weakly, by about 0.6 eV for each Yb atom beyond its usual error, and divalent YbCl₂ by 0.4, in our tests against measurement.", "With spin–orbit coupling a gap in r²SCAN is usually too narrow, so it needn't be nearer the real one than the gap without."], "caution": "Some of these results are doubtful; see the notes after them.", "values": {"formation_energy_eV_per_atom": -0.941, "energy_above_hull_meV_per_atom": 0, "cohesive_energy_eV_per_atom": 3.26, "band_gap_eV": 0.11, "gap_is_direct": false, "least_direct_gap_eV": 0.27, "density_g_per_cm3": 5.8, "volume_Å3_per_atom": 21.29, "magnetic_order": "none", "formation_energy_with_spin_orbit_eV_per_atom": -0.931, "band_gap_with_spin_orbit_eV": 0.0, "states_at_fermi_level_with_spin_orbit_per_eV_per_atom": null, "dimensions_of_bonding": 3, "is_polar": true, "nearest_neighbours_Å": {"Mg–P": 2.58, "Cd–P": 2.59, "Yb–P": 2.93}, "neighbours": {"Yb": "6 P (3 at 2.93 and 3 at 2.96 Å), 3 Cd at 3.48 Å and 3 Mg at 3.50 Å [YbP₆ octahedron]", "Mg": "4 P (3 at 2.58 and 1 at 2.72 Å), 3 Cd at 3.08 Å and 3 Yb at 3.50 Å [MgP₄ tetrahedron]", "Cd": "4 P (3 at 2.59 and 1 at 2.70 Å), 3 Mg at 3.08 Å and 3 Yb at 3.48 Å [CdP₄ tetrahedron]", "P1": "3 Cd at 2.59 Å, 1 Mg at 2.72 Å and 3 Yb at 2.93 Å", "P2": "3 Mg at 2.58 Å, 1 Cd at 2.70 Å and 3 Yb at 2.96 Å"}, "lowest_mixture_of_other_formulas": [{"formula": "YbCd2P2", "space_group": "P-3m1", "share_of_atoms": 0.5, "formation_energy_eV_per_atom": -0.721, "structure_is_by_analogy": true}, {"formula": "YbMg2P2", "space_group": "P-3m1", "share_of_atoms": 0.5, "formation_energy_eV_per_atom": -1.144, "structure_is_by_analogy": true}], "energy_above_that_mixture_meV_per_atom": -9}, "structure": {"cell": {"a": 4.239, "c": 6.842}, "sites": [["Yb", "1a", 0, 0, 0], ["Mg", "1b", "1/3", "2/3", 0.3657], ["Cd", "1c", "2/3", "1/3", 0.6389], ["P", "1b", "1/3", "2/3", 0.764], ["P", "1c", "2/3", "1/3", 0.2446]], "relaxed_in": "r²SCAN", "before_relaxation": {"source": "a calculated one from the Open Quantum Materials Database", "space_group": "P3m1", "cell": {"a": 4.262, "c": 6.917}, "sites": [["Yb", "1a", 0, 0, 0], ["Mg", "1b", "1/3", "2/3", 0.3656], ["Cd", "1c", "2/3", "1/3", 0.6398], ["P", "1b", "1/3", "2/3", 0.7632], ["P", "1c", "2/3", "1/3", 0.2465]]}}, "notes_on_the_results": {"notes": ["The values with spin–orbit coupling rest on a further run, with no atom moved. All the others leave it out. In our tests on six compounds, our DFT code and VASP differed by 0.01 eV per atom on average in the coupling's effect on the formation energy. The states vary steeply with energy near the Fermi level, so their average can be far from the density at that level itself.", "With a gap as narrow as this crystal's, r²SCAN can put the wrong valley lowest, as it does in Ge.", "Through its 6 P, Yb shares edges with 6 Yb, 3 Mg and 3 Cd, and corners with 6 Mg and 6 Cd. Through its 4 P, Mg shares edges with 3 Yb and 3 Cd, and corners with 6 Yb and 6 Mg (Mg–P–Mg 110°). Through its 4 P, Cd shares edges with 3 Yb and 3 Mg, and corners with 6 Yb and 6 Cd (Cd–P–Cd 110°).", "The formation energy is relative to fcc Yb, hcp Mg, hcp Cd and black P (measured enthalpies usually start from red P or else from white P, which lies higher).", "The relaxed crystal is itself among the listed phases, one from OQMD.", "No moments survive from a start with parallel spins.", "The band gap is indirect, from Γ to M. The least direct gap lies at M. r²SCAN puts ytterbium's filled 4f states too high, so the real gap may be much wider than r²SCAN's.", "With spin–orbit coupling it has no gap, as the valence and conduction bands overlap by at least 0.08 eV."]}, "run_times": {"relaxation_and_ground_state": ["The learned potential PET-MAD, first guess at the structure, which DFT may not use (5 atoms): 10 s on 4 vCPUs (AMD EPYC).", "Our DFT code, r²SCAN single point, 5 runs (5 atoms): from 8 s (144 k-points, light settings) to 13 s (576 k-points) on 4 vCPUs (Intel Xeon), summing to 50 s.", "Our DFT code, r²SCAN relaxation (5 atoms, 196 k-points, 6 steps): 15 s on 4 vCPUs (Intel Xeon).", "Our DFT code, r²SCAN single point (5 atoms, 144 k-points, spin-polarised, light settings): 20 s on 4 vCPUs (Intel Xeon).", "Our DFT code, r²SCAN single point with band energies, 2 runs (5 atoms, 243 k-points): 11 s (bands at 27 k-points) and 19 s (bands at 174 k-points) on 4 vCPUs (Intel Xeon).", "Our DFT code, r²SCAN+SOC single point with band energies (5 atoms, 144 k-points, bands at 8 k-points): 24 s on 4 vCPUs (Intel Xeon).", "Our DFT code, r²SCAN+SOC single point with density of states (5 atoms, 240 k-points, 1,920-point k-mesh for the density of states): 34 s on 16 vCPUs (Intel Xeon).", "Together these used 19 vCPU-minutes."]}}